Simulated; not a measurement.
{"formula": "MgIn3Sn4", "space_group": "P4/mmm", "property": "relaxed structure and formation energy", "method": {"name": "r²SCAN", "program": "dft", "known_error": "On alloys and other crystals with few anions or none in our tests, it missed measured formation enthalpies by 0.05 eV per atom and volumes by 1.5% on average. Its competing phases and elements may have used any of our builds. Put on one zero, their energies agreed within 0.13 meV per atom in nine of ten, but about one magnetic run in fifty ended in another state."}, "notes": ["The values with spin–orbit coupling rest on a further run, with no atom moved. All the others leave it out.", "The hull is built from a list of measured and predicted phases of these elements, in the same method. Most of those were relaxed by a learned potential and then loosely by DFT, which in a few left the potential's cell as it was.", "The states at the Fermi level are averaged over about 0.1 eV.", "A label such as In1 counts that element's sites, in the structure's order.", "The formation energy is relative to hcp Mg, tetragonal In and grey Sn.", "Our list of phases has no other structure of this formula, so none was compared.", "r²SCAN puts grey tin, the reference for Sn, about 0.1 eV per atom too far below white tin, the metal (against the real difference in Mehl et al., arXiv:2010.07168). So a metal's formation energy can be about 0.1 eV too high for each Sn atom, as our fit to measured intermetallics also finds, with a wide scatter. That changes its energy above the hull only where elemental Sn is a competing phase."], "caution": "Some of these results are doubtful; see the notes after them.", "values": {"formation_energy_eV_per_atom": 0.07, "energy_above_hull_meV_per_atom": 119, "cohesive_energy_eV_per_atom": 2.67, "band_gap_eV": 0.0, "states_at_fermi_level_per_eV_per_atom": 0.44, "unenhanced_sommerfeld_coefficient_mJ_per_K2_per_mol_of_atoms": 1.04, "density_g_per_cm3": 6.73, "volume_Å3_per_atom": 26.02, "magnetic_order": "none", "formation_energy_with_spin_orbit_eV_per_atom": 0.072, "band_gap_with_spin_orbit_eV": 0.0, "states_at_fermi_level_with_spin_orbit_per_eV_per_atom": 0.43, "dimensions_of_bonding": 3, "is_polar": false, "nearest_neighbours_Å": {"Mg–Sn": 3.15, "In–Sn": 3.31}, "neighbours": {"Mg": "8 Sn at 3.15 Å and 4 Mg at 3.43 Å", "In1": "8 Sn at 3.31 Å and 4 In at 3.43 Å [cuboctahedron]", "In2": "8 Sn (4 at 3.33 and 4 at 3.35 Å) and 4 In at 3.43 Å [cuboctahedron]", "Sn1": "4 Mg at 3.15 Å, 4 In at 3.35 Å and 4 Sn at 3.43 Å [cuboctahedron]", "Sn2": "8 In (4 at 3.31 and 4 at 3.33 Å) and 4 Sn at 3.43 Å [cuboctahedron]"}, "lowest_mixture_of_other_formulas": [{"formula": "Sn", "share_of_atoms": 0.438}, {"formula": "In", "share_of_atoms": 0.375}, {"formula": "Mg2Sn", "space_group": "Fm-3m", "share_of_atoms": 0.188, "formation_energy_eV_per_atom": -0.26, "structure_is_from": "the Materials Project"}], "energy_above_that_mixture_meV_per_atom": 119}, "structure": {"cell": {"a": 3.43, "c": 17.693}, "sites": [["Mg", "1a", 0, 0, 0], ["In", "1b", 0, 0, 0.5], ["In", "2g", 0, 0, 0.2441], ["Sn", "2h", 0.5, 0.5, 0.1138], ["Sn", "2h", 0.5, 0.5, 0.3728]], "relaxed_in": "r²SCAN", "before_relaxation": {"source": "a calculated one from the Alexandria database", "space_group": "P4/mmm", "cell": {"a": 3.389, "c": 18.513}, "sites": [["Mg", "1a", 0, 0, 0], ["In", "1b", 0, 0, 0.5], ["In", "2g", 0, 0, 0.2432], ["Sn", "2h", 0.5, 0.5, 0.1117], ["Sn", "2h", 0.5, 0.5, 0.3705]]}}, "notes_on_the_results": {"notes": ["DFT reaches this structure both by itself and after a learned potential has taken the relaxation's first steps. No distortion of lower symmetry was looked for, except any that an order of spins or orbitals brings, so the crystal may be unstable against one.", "In a separate calculation of its elastic constants at 0 K, a strain lowered the structure's energy, so it came out mechanically unstable. These values are for it undistorted.", "No moments survive from a start with parallel spins."]}, "run_times": {"relaxation_and_ground_state": ["The learned potential PET-MAD, first guess at the structure, which DFT may not use (8 atoms): 10 s on 4 vCPUs (AMD EPYC).", "r²SCAN single point, 4 runs (8 atoms): from 10 s (50 k-points, spin-polarised) to 18 s (162 k-points, spin-polarised, light settings) on 4 vCPUs (AMD EPYC), summing to 52 s.", "r²SCAN relaxation, 3 runs (8 atoms): from 10 s (64 k-points, 4 steps) to 69 s (196 k-points, 11 steps) on 4 vCPUs (AMD EPYC), summing to 96 s.", "r²SCAN relaxation (8 atoms, 484 k-points, 16 steps): 30 s on 16 vCPUs (AMD EPYC).", "r²SCAN single point with band energies (8 atoms, 256 k-points, bands at 130 k-points): 8 s on 16 vCPUs (AMD EPYC).", "r²SCAN single point with density of states (8 atoms, 98 k-points, 784-point k-mesh for the density of states): 20 s on 4 vCPUs (AMD EPYC).", "r²SCAN+SOC single point with density of states (8 atoms, 98 k-points, 784-point k-mesh for the density of states): 17 s on 16 vCPUs (AMD EPYC).", "Together these used 27 vCPU-minutes."]}}